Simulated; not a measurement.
{"material": "amorphous Si₆₆Na₃₄ oxide", "nominal_atomic_percent": {"Na": 13.65, "O": 59.84, "Si": 26.51}, "how_its_cells_were_made": "The learned potential PET-MAD-S 1.6 cooled 6 melts of about 102 atoms (starting temperature 3700 to 4400 K) at 80 to 96 K/ps, with its pressure corrected to DFT's, to 45% of their starting temperature, and then to 300 K in a few ps. VASP, in r²SCAN+rVV10 without spin, then relaxed each glass's atoms and volume at 0 K. Springs kept the hot anions from pairing. So fast a quench leaves more disorder than a real glass has, and the composition may really crystallise or unmix.", "cell": "Number 4 of 6. One cell's values scatter about the glass's.", "atoms_in_the_cell": {"Na": 14, "O": 61, "Si": 27}, "structure": {"method": "A learned potential's quench, last relaxed in r²SCAN+rVV10 by our DFT code.", "cubic_cell_side_angstrom": 11.434, "positions_angstrom": {"Na": [[9.91, 9.38, 1.05], [7.78, 10.28, 6.82], [5.9, 6.41, 9.08], [4.02, 0.21, 8.7], [0.94, 3.71, 11.34], [4.69, 2.65, 3.05], [10.88, 6.42, 1.87], [8.19, 0.3, 11.11], [0.02, 9.66, 7.16], [10.15, 2.08, 1.39], [0.29, 5.8, 6.86], [6.89, 1.4, 8.81], [11.17, 2.22, 5.38], [2.88, 8.27, 6.88]], "O": [[1.35, 7.22, 3.47], [7.84, 10.26, 9.04], [7.61, 4.51, 1.23], [0.9, 9.75, 4.12], [0.86, 10.22, 1.41], [1.21, 11.06, 10.27], [3.9, 2.52, 10.61], [8.25, 1.09, 1.77], [2.25, 0.27, 3.08], [8.03, 6.02, 3.43], [3.11, 4.86, 0.12], [1.22, 1.29, 0.77], [10.38, 8.13, 3.93], [9.04, 10.3, 3.2], [11.41, 2.25, 3.23], [5.68, 4.52, 10.75], [5.76, 8.66, 9.69], [2.23, 10.23, 7.93], [4.31, 6.67, 7.51], [7.88, 3.38, 3.58], [1.29, 6.21, 10.21], [1.32, 4.06, 4.53], [5.77, 6.92, 4.44], [3.79, 5.04, 4.61], [8.13, 2.94, 6.14], [6.63, 10.56, 2.33], [5.73, 4.8, 2.94], [0.54, 4.58, 1.95], [7.74, 2.81, 10.66], [5.83, 2.57, 4.98], [2.91, 9.13, 2.63], [10.65, 7.58, 11.38], [5.78, 2.54, 0.97], [8.93, 3.02, 8.5], [3.9, 6.69, 2.64], [2.47, 2.85, 2.5], [10.54, 3.99, 6.55], [7.67, 0.83, 4.36], [0.83, 8.6, 9.42], [9.71, 9.99, 5.82], [0.78, 7.84, 6.0], [8.54, 5.45, 7.56], [10.33, 11.39, 0.13], [5.22, 1.42, 7.31], [3.29, 9.61, 10.25], [7.9, 8.44, 4.68], [3.62, 4.65, 9.09], [8.78, 5.14, 10.1], [3.91, 7.13, 10.63], [10.41, 3.09, 10.8], [5.6, 0.49, 10.59], [3.37, 2.65, 5.61], [2.02, 7.23, 0.98], [6.89, 7.97, 2.25], [7.57, 9.25, 0.07], [10.53, 6.74, 8.83], [2.45, 4.83, 6.78], [8.0, 7.53, 9.31], [5.04, 9.06, 0.73], [3.83, 0.95, 1.25], [5.01, 4.1, 7.0]], "Si": [[6.52, 9.27, 1.36], [1.88, 9.86, 9.42], [4.49, 8.66, 10.7], [2.68, 4.11, 5.34], [0.5, 8.19, 4.5], [1.71, 10.22, 2.8], [7.93, 0.06, 2.87], [4.11, 4.11, 10.5], [4.83, 1.47, 0.09], [7.17, 7.38, 3.73], [0.05, 7.33, 10.08], [7.38, 9.0, 9.85], [3.88, 5.16, 7.56], [8.97, 6.26, 8.94], [0.45, 11.35, 0.23], [9.13, 3.52, 10.05], [6.74, 3.6, 0.21], [9.32, 9.29, 4.47], [4.77, 5.88, 3.7], [0.93, 3.48, 3.0], [2.56, 7.56, 2.46], [4.87, 2.59, 6.34], [9.09, 3.9, 7.12], [7.36, 4.68, 2.82], [2.58, 6.36, 11.18], [7.43, 2.39, 4.79], [2.38, 1.36, 1.89]]}}, "density": {"method": "The volume that VASP's r²SCAN+rVV10 gave after the learned potential's quench.", "known_error": "It was 4% from the measured density (root mean square) in 45 oxide glasses and dense films.", "g_per_cm3": 2.28}, "thermal_conductivity": {"method": "Calculated by the harmonic theory of Allen and Feldman, in r²SCAN+rVV10 without spin, by our plane-wave PAW DFT code. That relaxed the cell's atoms again at its volume, to 0.003 eV/Å, and found its force constants by perturbation theory, at 500 eV and Γ. They were interpolated to 4×4×4 wavevectors, with the long-ranged forces of the Born charges. A mode's diffusivity sums its couplings to the others by the heat flux, and we gave that sum's delta function a Gaussian's standard deviation of 1.3 meV, which is four spacings of the lower half of the modes. The modes have Bose–Einstein statistics, and the structure is frozen at every temperature. Anharmonicity, the long free paths of sound waves, any electrons' heat and a film's interfaces are left out.", "known_error": "It usually reads low, and it failed its check on films. For about 55 bulk oxide glasses at room temperature, it gave a median 0.8 of the measured value, and 0.65 to 1.1 for eight in ten. About a quarter of those were measured as diffusivities, which we multiplied by our own heat capacities. For 19 oxide and nitride films the median was 0.8 too, but that range was 0.5 to 1.6, and it predicted the changes between one laboratory's films no better than assuming none. In–Zn and In–Ga–Zn oxides read 0.45 to 0.75, and no oxide of Hf or Zr could be checked. Other temperatures are nearly unchecked, and the cold values can be much lower still, as Si₃N₄'s was at 100 K.", "cautions": ["Some of these results are doubtful; see the notes after them."], "at_300_k_w_per_m_k": 0.758, "along_x_y_and_z_at_300_k_w_per_m_k": [0.743, 0.731, 0.801], "by_temperature_w_per_m_k": {"100 K": 0.426, "150 K": 0.56, "200 K": 0.649, "250 K": 0.712, "300 K": 0.758, "400 K": 0.823, "500 K": 0.864, "600 K": 0.891}, "notes_on_the_results": {"cautions": ["In this cell, some interpolated modes away from Γ are imaginary, and are left out."]}}, "dielectric_response": {"method": "Perturbation theory in r²SCAN+rVV10 by our DFT code, on a shifted 2×2×2 mesh, with the ions' part from the harmonic modes at Γ. One soft mode can dominate that part in a cell.", "known_error": "These weren't themselves checked against measurements. In 356 oxide cells both constants were a median 2% above those of a method in VASP, whose static constant erred by about 25% against measured oxides. That one was 1.6 to 1.8 times too high for five of nine films with much La or Zr, and only 0.4 to 0.6 of the four highest measured constants, those of Nb₂O₅, SrTa₂O₆, LaLuO₃ and a bismuth borate.", "electronic_dielectric_constant": 2.17, "static_dielectric_constant": 5.87, "mean_born_charges_e": {"Na": 1.06, "O": -1.58, "Si": 3.01}}, "run_times": ["r²SCAN+rVV10 relaxation, perturbation theory with a field and Allen–Feldman sums in our DFT code (102 atoms): 582 s on 16 vCPUs (AMD EPYC)."]}